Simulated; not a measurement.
{"step": "CH3CH2C(O)CHCHCCH* + O* → CH3CHC(O)CHCHCCH* + OH*", "face": "Mo(110)", "about": "Part of a network of reactions for the thermal atomic layer deposition of Mo on itself. The slab was cut from the crystal at rev-vdW-DF2's lattice (a = 3.149 Å), and is 6.7 Å thick, with its lowest 50% of atoms held. In rev-vdW-DF2's tests of this slab with Cl, CO and an adatom, a finer k-mesh than the energies' moved an energy of adsorption by up to 0.03 eV (1.5%), a wider cell (where the site was the same) by 0.02 eV (0.8%), and more held layers by 0.02 eV (0.9%), where the percentages are of those energies' mean size. ", "method": "Plane-wave PAW DFT in our DFT code. rev-vdW-DF2 made the structures and vibrations, from starts that learned potentials proposed, and r²SCAN+rVV10, optB88-vdW and RPBE are single points on those structures. optB88-vdW is close kin to rev-vdW-DF2, so their agreement shows little, and RPBE has no dispersion, so it binds large fragments too weakly. A star marks what is adsorbed. Each fragment is alone in its cell on a clean face, where a film that grows is crowded and rough. Energies are electronic, with no zero-point energy unless they say so. The slab is Mo64, with its lowest 32 atoms held, in a cell of 1.12 nm² by 25 Å, with a dipole correction. Its k-mesh is 2×2 shifted for structures and 3×3 for energies, which are extrapolated from a Gaussian smearing of 0.2 eV. Each energy had a search for lower electronic states. rev-vdW-DF2's also tested for a magnet, and the other methods have spin only where it found one. Wavenumbers are with the slab held still, so by the reduced mass the stretch of a bond to one of its atoms is too low, by up to about half where that atom is much the lighter. Reactants and products are each at their lowest found, and apart, from runs that aren't among those timed here. Atoms count as bonded within 1.22 times the sum of their covalent radii plus 0.1 Å, and hollows of different stacking aren't told apart.", "search": "The learned potential PET-MAD began 18 scans and 40 guesses with the bonds half made, and refined the lowest, which it also tried at 24 other places. Another learned potential climbed from 32 copies of the lowest tops. DFT tried 4 of the lowest paths, and a lower one may exist. Moves between sites and conformers are taken to be faster than the step. One calculator jumped between all these structures, which is the likely cause of any warning on its trajectory's energy.", "known_errors": ["Against 15 barriers of small molecules on Ru, Rh, Ir and NiAl, derived from measurements (three are those of functionals that match molecular beams, one of them RPBE), the mean absolute error was 0.41 eV (46% of the mean size) in rev-vdW-DF2, 0.50 (55%) in r²SCAN+rVV10, 0.35 (39%) in optB88-vdW and 0.16 (18%) in RPBE. On average rev-vdW-DF2 put the 7 from the gas 0.56 eV (77%) too low, the 5 splittings on the surface 0.29 eV (31%) too low and the 3 recombinations 0.28 eV (22%) too high. In rev-vdW-DF2, 29 differences between them of over 0.2 eV (0.87 on average) were 58% off, and 86% had the right sign. So rev-vdW-DF2 missed our pass mark (0.2 eV and 25%, with differences under 50% off and 85% right in sign). RPBE met it. Trends between faces are barely tested. No measured case had a halogen, a precursor or a large ligand, or was on Mo or a silicide.", "A random 162 steps were searched again on PET-MAD alone, about three times as hard and from another seed. In rev-vdW-DF2 its top was over 0.1 eV lower (about 14% of a typical barrier) in 24, and that much higher in 11. Only 10 of the lower ones were converged saddles that lead to the products, and those were at most 0.5 eV lower.", "As a test of the program alone, VASP made r²SCAN+rVV10 single points on the same structures for 1099 steps of smaller fragments without spin. Its barriers differed from our DFT code's by a mean 0.004 eV (0.6% of their mean size), and by at most 0.03."], "outcome": "The top is a saddle that was converged on DFT's forces, with a negative curvature along its mode. DFT relaxations from its two sides gave the structures before and after it. Those could stop at 0.05 eV/Å, so either may be a shelf and no true minimum.", "top_above_the_reactants_eV": {"rev-vdW-DF2": 1.61, "r²SCAN+rVV10": 1.65, "optB88-vdW": 1.63, "RPBE": 1.74, "range": "0.13 eV, 8% of their mean size (0.04 eV without RPBE)"}, "reaction_energy_eV": {"rev-vdW-DF2": 0.75, "r²SCAN+rVV10": 0.7, "optB88-vdW": 0.82, "RPBE": 1.01, "range": "0.31 eV, 38% of their mean size (0.12 eV without RPBE)", "signs": "agree"}, "rates": {"about": "By transition-state theory, at kT/h over the highest in free energy of the top and the two sides, with no tunnelling, diffusion or count of equivalent paths. Where two fragments meet, a constant is per site, and is to be multiplied by both coverages. The adsorbate's atoms vibrate harmonically on a rigid slab, with imaginary modes and those under 50 cm⁻¹ raised to that, which understates the entropy of what is loosely bound.", "°C": [200, 300, 400], "forward": {"rev-vdW-DF2_zero_point_change_to_the_top_eV": -0.14, "rev-vdW-DF2_prefactor_over_the_top_at_300_°C_per_s": "5.6e+12", "log10_rate_constant_per_s": {"rev-vdW-DF2": [-3.0, -0.2, 1.8], "r²SCAN+rVV10": [-3.4, -0.6, 1.5], "optB88-vdW": [-3.2, -0.4, 1.6], "RPBE": [-4.4, -1.4, 0.7], "range": [1.4, 1.2, 1.1], "range_without_RPBE": [0.4, 0.4, 0.3]}}, "backward": {"rev-vdW-DF2_zero_point_change_to_the_top_eV": -0.09, "rev-vdW-DF2_prefactor_over_the_top_at_300_°C_per_s": "8.6e+12", "log10_rate_constant_per_s": {"rev-vdW-DF2": [4.8, 6.2, 7.2], "r²SCAN+rVV10": [3.8, 5.4, 6.5], "optB88-vdW": [5.2, 6.6, 7.5], "RPBE": [6.1, 7.3, 8.1], "range": [2.3, 1.9, 1.6], "range_without_RPBE": [1.4, 1.2, 1.0]}}}, "in_rev-vdW-DF2": {"apart": {"CH3CH2C(O)CHCHCCH*": "C to 3 Mo (×2); C to 1 Mo (×2); C to 2 Mo; O to 3 Mo", "O*": "O to 3 Mo", "CH3CHC(O)CHCHCCH*": "C to 3 Mo (×2); C to 2 Mo (×3); C to 1 Mo; O to 2 Mo", "OH*": "O to 3 Mo"}, "along_the_path": {"before": {"eV_against_the_top_on_the_structures_mesh": -1.11, "parting_C10–H11_Å": 1.1, "forming_H11–O17_Å": 2.43, "bonded": "C to 3 Mo (×2); C to 2 Mo (×2); C to 1 Mo; O to 2 Mo; O to 3 Mo"}, "top": {"eV_against_the_top_on_the_structures_mesh": 0.0, "parting_C10–H11_Å": 1.52, "forming_H11–O17_Å": 1.13, "bonded": "C to 3 Mo (×2); C to 2 Mo (×2); O to 2 Mo; O to 3 Mo"}, "after": {"eV_against_the_top_on_the_structures_mesh": -0.05, "parting_C10–H11_Å": 1.91, "forming_H11–O17_Å": 1.01, "bonded": "C to 3 Mo (×2); C to 2 Mo (×2); O to 2 Mo; O to 3 Mo"}}, "at_the_top": {"bonds_to_the_slab_Å": {"C1–Mo(s)": [2.17, 2.27, 2.33], "C3–Mo(s)": [2.18, 2.2, 2.32], "C4–Mo(s)": [2.44, 2.58], "C6–Mo(s)": [2.5, 2.5], "O9–Mo(s)": [2.13, 2.31], "O17–Mo(s)": [2.14, 2.14, 2.15]}, "own_bonds_Å": {"C1–C3": 1.44, "C3–C4": 1.45, "C4–C6": 1.52, "C6–C8": 1.47, "C8–O9": 1.36, "C8–C10": 1.4, "C10–C13": 1.51}, "bader_charge_e": -2.97, "bader_charges_e": {"C1": -0.63, "C3": -0.57, "C4": -0.21, "C6": -0.29, "C8": 0.51, "O9": -1.15, "C10": -0.13, "C13": 0.03, "O17": -1.16}, "work_function_eV": {"clean": 4.84, "with_it": 4.13}, "d_band_centre_of_the_bonded_atoms_when_clean_eV": -0.21, "largest_move_of_a_slab_atom_Å": 0.13, "wavenumbers_cm-1": "793i 88 109 120 155 191 225 245 289 296 317 324 370 382 401 424 471 521 545 582 640 656 697 727 826 843 898 937 995 1006 1012 1048 1069 1147 1162 1190 1220 1265 1284 1325 1371 1423 1434 1542 2878 2920 2935 2946 2955 3011 3047", "structure_Å": "C1 0.00 0.00 1.57; H2 0.50 -0.15 2.55; C3 -1.09 0.94 1.52; C4 -1.03 2.30 2.02; H5 -0.27 2.54 2.79; C6 -2.31 3.11 2.05; H7 -3.09 2.61 2.65; C8 -2.20 4.52 2.44; O9 -1.26 5.26 1.79; C10 -3.04 5.12 3.38; H11 -4.17 5.14 2.37; H12 -3.51 4.44 4.10; C13 -2.86 6.57 3.78; H14 -2.83 7.22 2.89; H15 -1.92 6.74 4.32; H16 -3.69 6.90 4.41; O17 -4.70 5.16 1.37; Mo(s) -1.53 -0.86 0.13; Mo(s) 1.21 -0.96 0.04; Mo(s) 0.32 1.75 0.07; Mo(s) -2.53 1.66 0.02; Mo(s) -3.38 4.13 0.03; Mo(s) -0.52 4.27 0.05; Mo(s) -1.59 6.79 0.09; Mo(s) -6.14 4.25 0.06; Mo(s) -4.33 6.81 0.05"}}, "run_times": ["a search for a fragment's poses with the learned potential PET-MAD (80 atoms): 919 s on 16 vCPUs (Intel Xeon).", "a search for a step's saddles with the learned potential PET-MAD (81 atoms): 1,309 s on 16 vCPUs (AMD EPYC).", "rev-vdW-DF2 search for a saddle and its ends in our DFT code, with the learned potential PET-MAD choosing the steps, 2 runs (81 atoms): 433 to 730 s each on 16 vCPUs (AMD EPYC).", "rev-vdW-DF2 relaxation of a slab in our DFT code (64 atoms): 29 s on 16 vCPUs (AMD EPYC).", "rev-vdW-DF2 single point on a slab in our DFT code, with a search for lower electronic states, 3 runs (64 to 81 atoms): 20 to 349 s each on 16 vCPUs (AMD EPYC).", "r²SCAN+rVV10 single point on a slab in our DFT code, with a search for lower electronic states, 2 runs (64 to 81 atoms): 166 to 285 s each on 16 vCPUs (AMD EPYC, Intel Xeon).", "optB88-vdW single point on a slab in our DFT code, with a search for lower electronic states, 2 runs (64 to 81 atoms): 41 to 61 s each on 16 vCPUs (AMD EPYC).", "RPBE single point on a slab in our DFT code, with a search for lower electronic states, 2 runs (64 to 81 atoms): 45 to 68 s each on 16 vCPUs (AMD EPYC).", "searches for saddles and their ends with a learned potential, and not DFT (81 atoms): 18 s on one shared H100.", "rev-vdW-DF2 force constants of an adsorbate by finite differences in our DFT code, 3 runs (81 atoms): 574 to 794 s each on 16 vCPUs (AMD EPYC, Intel Xeon)."]}